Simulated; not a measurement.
{"formula": "Am6MoO12", "space_group": "R-3", "property": "orbital make-up of the electronic states", "method": {"name": "r²SCAN, with Löwdin's projections of the states", "program": "our DFT code", "known_error": "In our tests on 61 crystals, our DFT code and VASP agreed within 0.05 eV on a centre and 1 point on a share nine times in ten, but another choice of orbitals often changes a share by 10 to 60% of itself, and typically moves a centre by 0.1 eV, or by 0.3 for an early metal's d and 0.7 for a metal's p."}, "notes": ["Our DFT code projects the states on free atoms' orbitals, made orthogonal by Löwdin's method, and our own script averages over energy, so counts and shares are approximate.", "A shell's centre is the mean energy of the middle 80% of its filled states, over all its element's atoms, and its marks are the means around their 10% and 90% points. Its count includes its share of the bonds, so a formally empty shell has one too.", "What a shell has below the lowest energy that is counted, as in the 2s bands of N, O and F, is left out, so its count can be short.", "Energies are from the Fermi level, and states are counted down to −12 eV. A shell may have gaps between its marks, so its centre is a mean and needn't be a level. Weight in a distant band can pull a mark far out, and the centre too.", "In reality the 5f states of Am are much changed by spin–orbit coupling and by correlation, which are left out, so their figures are only a rough guide.", "Densities of states are of both spins, and are converged to about 5%, except beside narrow peaks and in dips. Those at the Fermi level are averaged over about 0.1 eV, so beside a steep edge they take in its tail.", "The rest of the states lies in shells that aren't named, such as most elements' outer s, or in no orbital, as between the atoms. Most metals' empty p shells aren't projected on, so their neighbours' counts and shares take in part of that weight.", "The d shell of Am is wide enough to take in part of the neighbours' states, so its weight in the filled states and at the Fermi level can be too high.", "The remaining notes are on the crystal's structure and ground state.", "Nearly all the compounds of Am from which the hull is built are copies of like elements' compounds, so a missing competing phase is likelier than usual.", "A partly filled 5f shell has several states in r²SCAN, and a calculation can end in one that is up to 0.1 eV per atom above the lowest, with another gap and another ranking of the magnetic orders. In our tests against measurement, r²SCAN bound trivalent americium too weakly, by about 0.8 eV for each Am atom, and tetravalent by 0.4. So it can make americium divalent where it really isn't.", "The ground state's moments on americium are the spins alone, without the orbital moments that spin–orbit coupling brings. In trivalent americium, the usual kind, the orbital moment cancels the spin, so americium may really have no moment.", "r²SCAN puts the filled 5f levels of americium too high and the empty ones too low, which can close a gap, and then makes its magnetic order unreliable.", "Without a U, r²SCAN can turn an insulating oxide or halide with moments into a metal.", "r²SCAN can give a metal moments that are too large, or that the real one lacks, and can choose the wrong order."], "caution": "The crystal's structure or ground state is in some doubt; see the notes after the results.", "values": {"filled_shells": {"Am 6d": {"electrons_per_atom": 1.1, "centre_eV": -4.88, "lower_mark_eV": -6.3, "upper_mark_eV": -2.9}, "Am 5f": {"electrons_per_atom": 6.2, "centre_eV": -1.03, "lower_mark_eV": -3.0, "upper_mark_eV": -0.4}, "Mo 4d": {"electrons_per_atom": 3.4, "centre_eV": -6.06, "lower_mark_eV": -6.9, "upper_mark_eV": -1.9}, "O 2p": {"electrons_per_atom": 4.7, "centre_eV": -4.42, "lower_mark_eV": -6.2, "upper_mark_eV": -3.1}}, "states_at_the_fermi_level_per_eV_per_atom": 0.078, "mean_states_per_eV_per_atom_in_ranges_from_the_fermi_level": {"−1.5 to 0 eV": 1.19, "−0.3 to 0 eV": 0.45, "0 to 0.3 eV": 0.28, "0 to 1.5 eV": 0.42}, "shares_at_the_fermi_level_percent": {"Am 5f": 74, "O 2p": 16, "Mo 4d": 5, "Am 6d": 3, "the rest": 2}, "states_at_the_fermi_level_per_eV_per_atom_of_its_element": {"Am 6d": 0.008, "Am 5f": 0.18, "Mo 4d": 0.075, "O 2p": 0.019}}, "structure": {"cell": {"a": 9.981, "c": 9.629}, "sites": [["Am", "18f", 0.0485, 0.2573, 0.653], ["Mo", "3a", 0, 0, 0], ["O", "18f", 0.0339, 0.2259, 0.4015], ["O", "18f", 0.0409, 0.1835, 0.8923]], "relaxed_in": "r²SCAN", "starting_structure": "a guess, made by putting other elements into another crystal's structure, with its cell estimated from like compounds, by learned potentials and a fit to DFT's volumes"}, "ground_state": {"method": "r²SCAN", "program": "our DFT code", "energy_above_hull_meV_per_atom": 0, "magnetic_order": "ferromagnetic"}, "notes_on_the_results": {"notes": ["Within 1.5 eV of the Fermi level the density of states, per eV and atom and averaged over about 0.1 eV, is highest (2.54) at −0.80 eV. It stays above half of that from −0.93 to −0.53 eV. Within 1.5 eV of the Fermi level it is lowest (0.000) at the upper end of that range.", "The remaining notes are on the crystal's structure and ground state.", "The gap depends on the magnetic order: on the k-points of the final runs in r²SCAN, an order with opposed spins at +18.6 meV per Am has a gap of about 0.4 eV, where the given order has none.", "Spin–orbit coupling takes the ground state's density of states at the Fermi level from 0.08 to 0.16 per eV per atom."]}, "run_times": {"this_property": ["Our DFT code, r²SCAN single point with density of states (19 atoms, 6×6×6 k-mesh, 10×10×10 k-mesh for the density of states, spin-polarised): 2.9 min on 16 vCPUs (Intel Xeon)."]}}